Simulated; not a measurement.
{"formula": "TiV4Mn", "space_group": "C2/m", "property": "altermagnetism and spin splitting", "method": {"name": "r²SCAN", "program": "dft", "known_error": "Its classing of a given order agreed with a second analysis for all 137 antiferromagnets in our tests, so it is as sure as the calculated order and structure."}, "notes": ["The remaining notes are on the crystal's structure and ground state.", "r²SCAN can give a metal moments that are too large, or that the real one lacks, and can choose the wrong order."], "values": {"is_altermagnet": false, "largest_spin_moment_within_a_sphere_μB": 2.36}, "structure": {"cell": {"a": 9.148, "b": 4.206, "c": 5.375, "beta": 126.27}, "sites": [["Ti", "2a", 0, 0, 0], ["V", "4i", 0.3214, 0, 0.6482], ["V", "4i", 0.3419, 0, 0.1684], ["Mn", "2c", 0, 0, 0.5]], "relaxed_in": "r²SCAN", "starting_structure": "a calculated one from the Alexandria database"}, "ground_state": {"method": "r²SCAN", "program": "dft", "energy_above_hull_meV_per_atom": 55, "magnetic_order": "antiferromagnetic"}, "notes_on_the_results": {"notes": ["In the calculated order, spins are opposed in all of the V1–V1 pairs at 2.49 Å and in all of the Mn–V1 pairs at 2.55 Å. An element's sites are numbered as they come in the structure. The real crystal's pattern can be another.", "It isn't an altermagnet, since a translation takes one spin's atoms to the other's, which makes the two spins' bands the same at every k-point. None of the orders that were searched is one."]}}